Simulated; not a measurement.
{"formula": "Ni7Si8", "space_group": "P2/m", "property": "surface energy and work function", "of": {"face": "(1 0 0)", "terminations": ["Ni, with Ni at 0.50 Å and Si at 0.70 Å beneath it as cut", "Ni, with Si at 0.20 Å beneath it as cut"]}, "method": {"name": "r²SCAN on a slab", "program": "dft", "known_error": "In our r²SCAN tests, work functions were 0.2 eV too low on average and up to 0.7 (37 faces of 16 crystals), and five elements' mean surface energies within 21% of measurement; compounds' are untested."}, "notes": ["The slab has no spin, so any moment that Ni would take up at the face is left out.", "The surface stress is rough: in our test on one face of a metal, it went from 0.8 to 1.9 N/m with the mesh and the thickness.", "The cut breaks 27.6 Ni–Si (2.28 to 2.42 Å), 5.0 Ni–Ni (2.35 to 2.53 Å) and 2.5 Si–Si (2.39 Å) bonds per nm², for the two new faces together.", "The slab's two sides differ, so its energy and stress are their means, and any pair of numbers is in the order of the terminations.", "The slab is bare and stoichiometric. A learned potential (PET-OMat) chose its cut and starting positions, from which r²SCAN relaxed it, with its middle held. A reconstruction may have been missed, and no other thickness was tried."], "values": {"mean_surface_energy_J_per_m2": 1.97, "work_function_eV": [4.58, 4.75], "mean_tensile_surface_stress_averaged_over_directions_N_per_m": 0.6, "outer_atoms_move_out_from_slab_middle_A": [{"Ni": -0.05}, {"Ni": -0.21}]}, "structure": {"cell": {"a": 4.695, "b": 3.648, "c": 10.921, "beta": 101.71}, "sites": [["Ni", "1a", 0, 0, 0], ["Ni", "1d", 0.5, 0, 0], ["Ni", "1f", 0, 0.5, 0.5], ["Ni", "2m", 0.3917, 0, 0.2176], ["Ni", "2n", 0.1303, 0.5, 0.2946], ["Si", "2m", 0.1374, 0, 0.8082], ["Si", "2m", 0.2593, 0, 0.4375], ["Si", "2n", 0.2716, 0.5, 0.0788], ["Si", "2n", 0.3486, 0.5, 0.6783]], "relaxed_in": "r²SCAN", "starting_structure": "a guess, made by putting other elements into another crystal's structure, and relaxing or resizing it with learned potentials", "slab": {"atoms": 45, "thickness_A": 13.8, "surface_cell": {"a": 3.65, "b": 10.92, "gamma": 90.0}}}, "ground_state": {"method": "r²SCAN", "program": "dft", "energy_above_hull_meV_per_atom": 50, "magnetic_order": "none"}, "notes_on_the_results": {"notes": ["Another cut of this face gives 1.93 J/m²."]}, "run_times": {"this_property": ["The learned potential PET-OMat, first guess at the structure, which DFT may not use (15 atoms): 13 s on 4 vCPUs (AMD EPYC).", "The learned potential PET-OMat, screening and relaxations of candidate slabs, 3 runs (at most 112 atoms): from 1.7 min (1 face) to 4.8 min (15 faces) on 16 vCPUs (AMD EPYC), summing to 9.3 min.", "r²SCAN relaxation in a fixed cell, 6 runs (cell with vacuum): from 16 s (15 atoms, 80 k-points, 4 steps) to 4.2 min (90 atoms, 20 k-points, 9 steps) on 16 vCPUs (Intel Xeon), summing to 11 min.", "r²SCAN single point, 11 runs: from 21 s (15 atoms, 180 k-points, cell with vacuum) to 3.6 min (90 atoms, 45 k-points, cell with vacuum) on 16 vCPUs (Intel Xeon), summing to 15 min.", "Together these used 9.3 vCPU-hours.", "These runs were for 6 cuts of its faces together."]}}